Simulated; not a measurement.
{"material": "Al0.75Sc0.25N with Si on 12.5% of the cation sites and compensating vacancies on 4.17% of the cation sites, stress-free", "series": ["Wurtzites with 6 Si on cation sites and 2 cation vacancies, in a cell of 48 formula units, stress-free: the host changes", "Al0.75Sc0.25N with 6 X on cation sites and 2 cation vacancies, in a cell of 48 formula units, stress-free: the element X changes", "Al0.75Sc0.25N with 3n Si on cation sites and n cation vacancies, in a cell of 48 formula units, stress-free: the number n changes"], "method": "Plane-wave PAW DFT in our DFT code, with static nuclei, in a neutral periodic cell of 48 formula units, Al28Sc12Si6N48. Structures were searched with the learned potential PET-MAD, which also proposed the steps, and relaxed on r²SCAN+rVV10's forces at the k-point (¼, ¼, ¼). Values in r²SCAN, PBEsol and LDA are each relaxed again in that functional, on its own lattice, and HSE06's are single points on the r²SCAN+rVV10 structures. Energies, gaps and charges are taken on four k-points that include Γ, after a search for lower electronic states, which also tries spin in the main method, and in the others if the gap is narrow. A gap is between the last filled and the first empty level there, a defect's included. The smooth cutoff is centred at 570 eV, or 510 eV in HSE06. The cell's size and c/a are free, and it keeps its hexagonal shape. The cations are in one fixed quasi-random arrangement. Coordinations are Hoppe's effective ones, with their weighted bond lengths. The dopants' and vacancies' sites aren't searched again in the reversed state, so it can differ in energy. Uniform reversal is a climbing elastic band on which the columns of atoms along c are held in step. The atoms are otherwise free. A barrier is its top over the starting state. That top wasn't tested for a second unstable direction, so a lower way may lie beside it. The polarisation is half the charge that a reversal moves along c, by Berry phases. Those phases, and the images' and the reversed state's energies, are at (¼, ¼, ¼). The steepest slope is the field along c at which the band's own path would run downhill throughout. Nothing is relaxed in a field, so it only estimates the intrinsic coercive field. Real films switch by nuclei and moving walls, at lower fields. The free path holds no atoms, and its barrier depends on the cell's size. It was searched with PET-MAD, on which its way between the saddles rests. The other methods have only the saddle that is highest in the main one.", "known_errors": ["The checks against measurements give mean differences, for r²SCAN+rVV10 unless another method is named. Our marks were set beforehand. A value's is in brackets, and changes between compositions or stresses have to be within 50% of their size, with 80% going the right way.", "The polarisation, against the remanent one of AlScN, AlBN, AlYN, AlGdN, GaScN and ZnMgO films: 7% off on 15 values (mark 10%); the changes are 37% off; 6 of 6 go the right way. This met our marks.", "The steepest slope of a uniform reversal's energy against its polarisation, in stress-free cells, against alloy films' coercive fields: 4.0 times as large on 9 values (mark 50%). This missed our marks. In clamped AlScN it's 6 times. Films switch by nuclei and moving walls.", "That slope's relative changes, against those of coercive fields: the changes are 39% off; 12 of 14 go the right way. This met our marks.", "Barriers have no measured values. Other dopants weren't checked, nor the effects of vacancies.", "VASP's r²SCAN+rVV10 differs by 1% on 6 barriers (of 228 meV per formula unit on average).", "In undoped crystals, on 24 barriers (of 409 meV per formula unit on average), the differences from the RPA are 3% for r²SCAN+rVV10, 4% for r²SCAN, 8% for PBEsol, 4% for LDA and 2% for HSE06.", "The free path is searched twice, the second time harder, and the lower sound one is kept. ", "Our DFT code warns that the Berry phases' mesh is coarse, but 2×2×4 k-points changed 7 polarisations by 0.2% at most.", "Another quasi-random arrangement of the dopants changed 12 uniform barriers by 4% on average, and 19 meV per formula unit at most."], "doubts": ["Some of these results are doubtful; see the notes after them."], "starting_state": {"r²SCAN+rVV10": {"a_A": 3.223, "c_A": 4.915, "c_over_a": 1.525, "mean_u": 0.4006, "least_and_most_buckling_of_a_column_A": [0.02, 0.68], "volume_per_cation_site_A3": 22.1, "by_element": {"Al": {"coordination": 3.9, "bond_A": 1.893, "bader_charge_e": 2.5}, "Si": {"coordination": 3.9, "bond_A": 1.764, "bader_charge_e": 3.14}, "Sc": {"coordination": 4.1, "bond_A": 2.087, "bader_charge_e": 1.89}, "N": {"coordination": 3.4, "bond_A": 1.892, "bader_charge_e": -2.32}}}, "gap_eV": {"r²SCAN+rVV10": 2.88, "HSE06": 3.74}}, "uniform_reversal": {"by the layered hexagonal structure": {"motion": "Each buckled layer flattens, and buckles the other way.", "barrier_meV_per_formula_unit": {"r²SCAN+rVV10": 180.9, "r²SCAN": 189.4, "PBEsol": 142.7, "LDA": 139.6, "HSE06": 178.4}, "polarisation_uC_per_cm2": {"r²SCAN+rVV10": 114.8, "r²SCAN": 115.0, "PBEsol": 113.5, "LDA": 114.8}, "steepest_slope_as_a_field_there_and_back_MV_per_cm": {"r²SCAN+rVV10": [20.7, 21.4], "r²SCAN": [21.9, 22.5], "PBEsol": [16.6, 17.2]}, "reversed_state's_energy_meV_per_formula_unit": {"r²SCAN+rVV10": 24.2, "r²SCAN": 23.8, "PBEsol": 24.4, "LDA": 26.0}, "no_field": "In LDA the band takes another way, or is too irregular for one.", "r²SCAN+rVV10": {"anions'_mean_travel_against_the_cations_A": 1.048, "effective_charge_of_an_anion_over_that_travel_e": -3.02, "images": {"charge_switched_uC_per_cm2": [0.0, 7.0, 17.4, 33.2, 57.6, 93.7, 132.6, 174.3, 202.3, 219.2, 229.1, 229.4, 229.5], "energy_meV_per_formula_unit": [0.0, 9.5, 37.6, 81.1, 130.7, 168.4, 180.6, 155.6, 98.5, 49.1, 33.1, 34.1, 24.2], "largest_force_left_eV_per_A": 0.06}}, "top": {"r²SCAN+rVV10": {"a_A": 3.368, "c_A": 4.298, "c_over_a": 1.276, "mean_u": 0.5205, "least_and_most_buckling_of_a_column_A": [-0.35, -0.05], "volume_per_cation_site_A3": 21.11, "by_element": {"Al": {"coordination": 4.3, "bond_A": 1.946, "bader_charge_e": 2.51}, "Si": {"coordination": 3.7, "bond_A": 1.785, "bader_charge_e": 3.13}, "Sc": {"coordination": 4.6, "bond_A": 2.089, "bader_charge_e": 1.88}, "N": {"coordination": 3.9, "bond_A": 1.938, "bader_charge_e": -2.33}}}, "gap_eV": {"r²SCAN+rVV10": 2.44, "HSE06": 3.35}}}}, "lowest_free_path_found": {"search": "PET-MAD relaxed 10 paths, towards 1 reversed state. The one that was kept, by its r²SCAN+rVV10 top, began as the route by the layered hexagonal structure, taken by single columns. It has 18 high summits in PET-MAD, of which r²SCAN+rVV10 refined 1.", "barrier_meV_per_formula_unit": {"r²SCAN+rVV10": 66.1, "r²SCAN": 63.6, "PBEsol": 62.7, "LDA": 64.8, "HSE06": 63.0}, "r²SCAN+rVV10": {"barrier_eV_per_cell": 3.17, "barrier_over_the_lowest_uniform_one": 0.37, "columns_at_the_top": {"under a fifth of the way": 7, "on their way": 2, "over four fifths of the way": 15}}, "top": {"r²SCAN+rVV10": {"a_A": 3.231, "c_A": 4.952, "c_over_a": 1.533, "mean_u": 0.5368, "least_and_most_buckling_of_a_column_A": [-0.66, 0.71], "volume_per_cation_site_A3": 22.39, "by_element": {"Al": {"coordination": 3.9, "bond_A": 1.888, "bader_charge_e": 2.5}, "Si": {"coordination": 3.9, "bond_A": 1.77, "bader_charge_e": 3.14}, "Sc": {"coordination": 4.1, "bond_A": 2.093, "bader_charge_e": 1.89}, "N": {"coordination": 3.4, "bond_A": 1.89, "bader_charge_e": -2.32}}}, "gap_eV": {"r²SCAN+rVV10": 2.93, "HSE06": 3.82}}}, "changes": {"from": "AlN with Sc on 25% of the cation sites, stress-free", "the barrier to uniform reversal by the layered hexagonal structure, in meV per formula unit": {"r²SCAN+rVV10": 63.5, "r²SCAN": 62.6, "PBEsol": 57.3, "LDA": 59.8, "HSE06": 63.1, "methods_agree_on_the_sign": "yes"}, "the barrier on the lowest free path found, in meV per formula unit": {"r²SCAN+rVV10": -9.1, "r²SCAN": -9.6, "PBEsol": -8.7, "LDA": -8.6, "HSE06": -9.3, "methods_agree_on_the_sign": "yes"}, "the polarisation that reverses by the layered hexagonal structure, in μC/cm²": {"r²SCAN+rVV10": -2.1, "r²SCAN": -2.3, "PBEsol": -2.1, "LDA": -1.8, "methods_agree_on_the_sign": "yes"}}, "r²SCAN+rVV10_structure_at_the_top_by_the_layered_hexagonal_structure": {"cell_A": [[10.103, 0.0, 0.0], [0.0, 11.666, 0.0], [0.0, 0.0, 8.597]], "fractional_positions": {"Al": "0.9957 0.0042 0.9646; 0.1507 0.2442 0.9839; 0.9902 0.1645 0.2152; 0.1690 0.4195 0.1780; 0.9994 0.0032 0.4730; 0.9927 0.1734 0.7237; 0.9872 0.4999 0.9690; 0.1601 0.9215 0.2253; 0.0026 0.4996 0.4720; 0.1612 0.7515 0.4712; 0.9983 0.6641 0.7257; 0.1623 0.9193 0.7116; 0.3318 0.1758 0.2301; 0.5025 0.4104 0.2231; 0.5093 0.7488 0.9589; 0.5070 0.9142 0.2216; 0.5008 0.7496 0.4775; 0.5095 0.9133 0.7169; 0.8277 0.2535 0.9730; 0.6597 0.1661 0.2501; 0.6770 0.9912 0.4694; 0.8353 0.2469 0.4678; 0.6628 0.1668 0.6936; 0.8362 0.7481 0.9595; 0.8431 0.9151 0.2220; 0.6726 0.5039 0.4765; 0.6803 0.6677 0.7135; 0.8390 0.9164 0.7175", "Si": "0.1474 0.2537 0.4538; 0.1551 0.4099 0.7555; 0.0036 0.6698 0.2123; 0.8380 0.4166 0.7100; 0.6754 0.5014 0.9654; 0.8444 0.7484 0.4786", "Sc": "0.1596 0.7590 0.9665; 0.3350 0.0001 0.9722; 0.5049 0.2542 0.9744; 0.3352 0.9996 0.4674; 0.3261 0.1772 0.7083; 0.4949 0.4178 0.7208; 0.3371 0.6586 0.2000; 0.3220 0.4889 0.4487; 0.3302 0.6558 0.7257; 0.6785 0.0018 0.9724; 0.8369 0.4162 0.2317; 0.6745 0.6681 0.2252", "N": "0.9974 0.0047 0.2360; 0.1478 0.2564 0.2242; 0.0008 0.1718 0.4799; 0.1409 0.3991 0.4879; 0.9974 0.0069 0.7188; 0.1441 0.2619 0.7317; 0.9863 0.1646 0.9753; 0.1270 0.4032 0.9692; 0.0133 0.5202 0.2296; 0.1458 0.7515 0.2313; 0.9924 0.6653 0.4818; 0.1536 0.9128 0.4730; 0.9944 0.4940 0.7275; 0.1491 0.7554 0.7206; 0.9858 0.6579 0.9770; 0.1520 0.9301 0.9817; 0.3367 0.9954 0.2269; 0.4989 0.2477 0.2326; 0.2881 0.1728 0.4650; 0.5098 0.4446 0.4829; 0.3349 0.9889 0.7236; 0.5078 0.2435 0.7356; 0.3140 0.1748 0.9897; 0.5344 0.4285 0.9811; 0.3301 0.4798 0.2276; 0.5058 0.7550 0.2357; 0.3269 0.6763 0.4801; 0.5163 0.9102 0.4814; 0.3003 0.4824 0.7505; 0.5199 0.7459 0.7192; 0.3406 0.6939 0.9744; 0.5120 0.9059 0.9754; 0.6752 0.9920 0.2369; 0.8310 0.2434 0.2318; 0.6938 0.1500 0.4769; 0.8375 0.4176 0.4875; 0.6767 0.9974 0.7197; 0.8318 0.2653 0.7266; 0.6790 0.1704 0.9855; 0.8264 0.4229 0.9709; 0.6641 0.4970 0.2314; 0.8597 0.7504 0.2372; 0.6917 0.6718 0.4831; 0.8426 0.9004 0.4786; 0.6983 0.5048 0.7281; 0.8407 0.7512 0.7205; 0.6778 0.6584 0.9695; 0.8514 0.9047 0.9780"}}, "notes_on_the_results": {"doubts": ["On the route by the layered hexagonal structure, in LDA, an atom ends on another site than its own, as when it fills a vacancy. That hop is part of the route's energies and of the charge that it moves."]}, "run_times": ["one route's r²SCAN+rVV10 relaxations and elastic bands in our DFT code, with starts and steps from PET-MAD (94 atoms): 869 s on 8 vCPUs (AMD EPYC).", "a search for paths with PET-MAD, and its r²SCAN+rVV10 saddles in our DFT code, 2 runs (94 atoms): 2,105 to 4,965 s each on 16 vCPUs (AMD EPYC).", "r²SCAN+rVV10 single points in our DFT code, with a search for lower electronic states and Bader charges (94 atoms): 1,159 s on 8 vCPUs (Intel Xeon).", "the phases, bands and saddle relaxed again in r²SCAN, in our DFT code, with steps from PET-MAD (94 atoms): 810 s on 8 vCPUs (Intel Xeon).", "r²SCAN single points in our DFT code, with a search for lower electronic states (94 atoms): 423 s on 8 vCPUs (Intel Xeon).", "the phases, bands and saddle relaxed again in PBEsol, in our DFT code, with steps from PET-MAD (94 atoms): 1,316 s on 8 vCPUs (Intel Xeon).", "PBEsol single points in our DFT code, with a search for lower electronic states (94 atoms): 151 s on 8 vCPUs (Intel Xeon).", "the phases, bands and saddle relaxed again in LDA, in our DFT code, with steps from PET-MAD (94 atoms): 627 s on 8 vCPUs (Intel Xeon).", "LDA single points in our DFT code, with a search for lower electronic states (94 atoms): 51 s on 8 vCPUs (AMD EPYC).", "HSE06 single points in our DFT code, with a search for lower electronic states (94 atoms): 720 s on 16 vCPUs (AMD EPYC).", "r²SCAN+rVV10 single points in our DFT code, with a search for lower electronic states and Berry phases (94 atoms): 177 s on 16 vCPUs (AMD EPYC).", "r²SCAN single points in our DFT code, with a search for lower electronic states and Berry phases (94 atoms): 350 s on 8 vCPUs (AMD EPYC).", "PBEsol single points in our DFT code, with a search for lower electronic states and Berry phases (94 atoms): 93 s on 8 vCPUs (AMD EPYC).", "LDA single points in our DFT code, with a search for lower electronic states and Berry phases (94 atoms): 163 s on 8 vCPUs (Intel Xeon)."]}